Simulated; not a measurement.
{"formula": "Sc3SnN", "space_group": "Pm-3m", "property": "electric field gradients and quadrupole couplings", "method": {"name": "r²SCAN", "program": "dft", "known_error": "In our tests on 74 crystals, 83 quadrupole couplings of various elements lay typically 10% from the measured ones, and within 25% four times in five, though small ones can be far off."}, "notes": ["The gradients are for atoms at rest. Vzz is the tensor's principal value of largest size. A coupling is the size of eQVzz/h, for the isotope's tabulated quadrupole moment Q (Stone, IAEA, INDC(NDS)-0833, 2021).", "Spin–orbit coupling is left out, which can move the gradients at and beside Sn. In our tests it moved some heavy elements' by next to nothing, and Bi's in Bi₂Se₃ by over half."], "values": {"sites": {"Sc": {"Vzz_1e21_V_per_m2": -7.93, "asymmetry": 0.0, "Vzz_axis": "along ⟨100⟩ (towards a neighbouring N)", "isotope": "45Sc", "quadrupole_coupling_size_MHz": 42.2, "highest_NQR_line_MHz": 9.04}, "Sn": {"Vzz_1e21_V_per_m2": 0.0}, "N": {"Vzz_1e21_V_per_m2": 0.0}}}, "structure": {"cell": {"a": 4.445}, "sites": [["Sc", "3c", 0, 0.5, 0.5], ["Sn", "1a", 0, 0, 0], ["N", "1b", 0.5, 0.5, 0.5]], "relaxed_in": "r²SCAN", "starting_structure": "a calculated one, made by putting other elements into a structure from the Materials Project or the Crystallography Open Database and relaxing it with the learned potential PET-OMat"}, "ground_state": {"method": "r²SCAN", "program": "dft", "energy_above_hull_meV_per_atom": 0, "magnetic_order": "none"}, "notes_on_the_results": {"notes": ["Among the atoms of Sc, Vzz lies along 3 different directions."]}, "run_times": {"this_property": ["r²SCAN single point with electric field gradients, 2 runs (5 atoms): 9 s (2,000 k-points) and 11 s (4,394 k-points) on 4 vCPUs (AMD EPYC)."]}}